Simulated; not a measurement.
{"formula": "Sr3Ag2Au4", "space_group": "C2/m", "property": "plasma frequency and Fermi velocity", "method": {"name": "r²SCAN", "program": "The DFT code and BoltzTraP2 26.3.1", "known_error": "In our tests on 28 metals, its plasma frequencies missed the measured ones by 13% in the median and were mostly too high, most of all in the magnets Fe and FeSn, at 1.7 and 2.6 times the measured."}, "notes": ["BoltzTraP2 interpolated the bands from 1815 irreducible k-points. The sums over the Fermi surface are at 300 K, without spin–orbit coupling. The plasma frequency is Drude's, unscreened. All electrons are taken to have one mean free path λ, which isn't calculated. Correlations that make electrons heavier are left out."], "values": {"plasma_frequency_eV": 4.39, "rms_fermi_velocity_1e5_m_per_s": 7.84, "resistivity_times_mean_free_path_1e-16_ohm_m2": 20.7, "lowest_plasma_frequency_eV": 3.32, "highest_plasma_frequency_eV": 4.94, "resistivity_times_mean_free_path_along_best_axis_1e-16_ohm_m2": 16.6, "resistivity_times_mean_free_path_along_worst_axis_1e-16_ohm_m2": 33.4}, "structure": {"cell": {"a": 11.319, "b": 4.752, "c": 9.151, "beta": 111.62}, "sites": [["Sr", "2a", 0, 0, 0], ["Sr", "4i", 0.3504, 0, 0.3175], ["Ag", "4i", 0.3548, 0, 0.6892], ["Au", "4i", 0.0775, 0, 0.4096], ["Au", "4i", 0.2801, 0, 0.9422]], "relaxed_in": "r²SCAN", "starting_structure": "a calculated one from the Alexandria database"}, "ground_state": {"method": "r²SCAN", "program": "dft", "energy_above_hull_meV_per_atom": 8, "magnetic_order": "none"}, "notes_on_the_results": {"notes": ["The plasma frequency is 4.94 eV along b, 4.73 at 2° from [10−1] and 3.32 at 11° from [101], with a root mean square of 4.39. On their own k-mesh, these sums have 0.30 states per eV and atom at the Fermi level.", "The resistivity times λ is 16.6 × 10⁻¹⁶ Ω m² along b, 18.3 along [10−1] and 33.4 at 11° from [101], with a harmonic mean of 20.7."]}, "run_times": {"this_property": ["r²SCAN single point with band energies, 8 runs (9 atoms, 192 k-points): from 13 s (bands at 104 k-points) to 32 s (bands at 320 k-points) on 16 vCPUs (AMD EPYC), summing to 3.3 min.", "BoltzTraP2, band interpolation and Boltzmann transport, 4 runs (9 atoms, 5 bands): from 5 s (104 irreducible k-points) to 17 s (1,815 irreducible k-points) on 4 vCPUs (AMD EPYC), summing to 36 s.", "Together these used 56 vCPU-minutes."]}}